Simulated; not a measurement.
{"formula": "K2MgCoF6", "space_group": "P4/mmm", "property": "band gap", "method": {"name": "HSE06, without phonons or spin–orbit coupling", "program": "dft", "known_error": "In our tests on 44 magnetic insulators of 3d metals, HSE06 missed the measured gap, mostly an edge of absorption, by 0.7 eV on average, and was usually too wide."}, "notes": ["Whether the gap is direct is judged in the zone of the magnetic cell, which is twice as large as the crystal's primitive cell and folds its bands.", "Excitations within a partly filled d shell can absorb light far below this gap.", "The remaining notes are on the crystal's structure and ground state.", "r²SCAN+U can choose the wrong magnetic order, or give one to a crystal that really has none."], "structure": {"cell": {"a": 4.026, "c": 8.048}, "sites": [["K", "2g", 0, 0, 0.2497], ["Mg", "1c", 0.5, 0.5, 0], ["Co", "1d", 0.5, 0.5, 0.5], ["F", "2e", 0, 0.5, 0.5], ["F", "2f", 0, 0.5, 0], ["F", "2h", 0.5, 0.5, 0.2455]], "relaxed_in": "r²SCAN+U (U = 2.3 eV on Co)", "starting_structure": "a calculated one, made by putting other elements into a structure from the Materials Project or the Crystallography Open Database and relaxing it with the learned potential PET-OMat"}, "values": {"band_gap_eV": 5.11, "gap_type": "direct", "least_direct_gap_eV": 5.11, "sizes_of_the_largest_moments_within_atomic_spheres_μB": {"Co": 2.63}}, "ground_state": {"method": "r²SCAN+U", "program": "dft", "energy_above_hull_meV_per_atom": 2, "band_gap_eV": 3.91, "magnetic_order": "antiferromagnetic"}, "run_times": {"this_property": ["HSE06 single point with band energies (20 atoms, 30 k-points, bands at 6 k-points, spin-polarised): 92 s on 16 vCPUs (Intel Xeon)."]}}